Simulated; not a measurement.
{"material": "amorphous SiO₂/largely crystalline HfO₂ with an oxide layer of 75% Ag and 25% Ti", "family": "dipole layers between amorphous silica and largely crystalline hafnia", "design": {"dopant": "Ag", "codopant": "Ti", "share": 25}, "added_cations_1e14_per_cm2": {"Ag": 5.44, "Ti": 1.81}, "method": "Learned potentials made this structure. NEP89 quenched the two films, and PET-MAD relaxed them, and then, with every mass set to 25 u, melted the middle of the stack at 5000 K, held it at 3200 K for 4.5 ps, cooled it to 1400 K in 9 ps and then to 100 K, and relaxed it. r²SCAN at 500 eV (PAW, Γ point, dipole correction) then relaxed it for up to 12 steps, towards 0.12 eV/Å. Atoms tagged 0 stayed where the potentials put them, and those tagged 2 moved as one body. The undoped stacks' and crystalline oxides' values were calculated beforehand in the DFT code, with the same PAW files. A threshold shift is the vacuum step of a blank, which is the same stack with a layer of HfO₂, less this stack's.", "check_against_measurements": "This method missed its check: for six elements, differences between mean shifts were 0.32 V off, where 0.25 was allowed and predicting no change gives 0.44. That supports a large change's direction, and not its size. The other quantities are unchecked. No measured shift was compared for Ag. Measured with Ti alone, in other stacks: about +0.25 V for 1 nm of its oxide (Maeng et al., Applied Physics Letters 96, 082905, 2010).", "limits": "There is no silicon channel, gate metal or fixed charge, and the layer was put at the interface by hand. The potentials have no explicit long-range electrostatics. PET-MAD's energies favour large dipoles more than r²SCAN's do, so it probably exaggerates differences between layers. The slab's free faces can set its gap. The melt's height is fixed by an assumed volume for each oxide, which the added thickness mostly repeats.", "note": "This is one small glass. Its step scatters from glass to glass by 0.6 to 1.2 V, depending on the layer, so only the mean of many is a prediction. A state's shares are as the DFT code divides it among the atoms, and another division would give other shares.", "zero_of_the_shifts": "The blank only adds HfO₂ to HfO₂, which should shift nothing, yet its vacuum step lies 0.26 ± 0.05 V from that of the stack with no layer, for an unknown cause. So the zero of these shifts is unsure by about that much, and those from the blank were mostly more negative than the measured ones.", "threshold_shift_of_all_cells_V": {"mean": -0.882, "standard_error": 0.079, "cells": 122, "mean_from_the_stack_with_no_layer": -0.603}, "r2SCAN": {"vacuum_step_hafnia_less_silica_eV": -0.303, "slab_gap_eV": 2.678, "highest_filled_state_shares": {"O": 0.43, "Si": 0.0, "Hf": 0.03, "Ti": 0.01, "Ag": 0.53}, "lowest_empty_state_shares": {"O": 0.38, "Si": 0.04, "Hf": 0.02, "Ti": 0.23, "Ag": 0.33}, "threshold_shift_V": -1.281, "largest_force_left_eV_per_angstrom": 0.05, "dopants": {"Ag": {"effective_coordination_number": 3.57, "oxygen_bond_angstrom": 2.364, "share_of_its_oxygens_on_Si": 0.57, "share_of_its_oxygens_on_Hf": 0.48}, "Ti": {"effective_coordination_number": 4.37, "oxygen_bond_angstrom": 1.877, "share_of_its_oxygens_on_Si": 0.4, "share_of_its_oxygens_on_Hf": 0.6}}, "Si_O_Si_bridges": 44, "oxygens_on_one_Si": 8, "O_O_bonds": 0}, "structure_from_the_learned_potentials": {"cell_angstrom": [10.5, 10.5, 29.0], "elements": "O O Si O O O O Si O O O Si O O O Si O Si Si O O O O O O O Si O Si Si O O O Si O O Si O Si O Si O O O O Si O O Si O Si O O O O Si O O Si O O Si Si O O Si Si O Si Si O O O Hf O Hf O Hf Hf Hf Hf Hf O O O O O Hf O O O O O O O Hf O Hf O Hf O Hf O O Hf O Hf O Hf O O O Hf O O O O Hf O O O O O Hf O Hf Hf O O O Hf O Hf O O O O Hf O Hf O O O O Ti O O O Ag Ag O Ag O O Ag Ag Ag Ti O", "tags": "011101100111100111110100110110010101000001100110000011000111101100001101111222121222221211121211222122211122121111222122121211211211111122222121111111111111111", "positions_angstrom": [[8.967, 6.445, 8.53], [9.795, 0.446, 13.304], [1.624, 3.48, 12.27], [4.921, 6.805, 10.122], [9.405, 0.626, 8.416], [8.71, 6.226, 12.742], [9.207, 4.724, 10.648], [9.169, 3.607, 6.661], [5.308, 5.463, 5.702], [4.821, 5.177, 17.352], [7.966, 8.861, 12.614], [7.661, 7.333, 12.142], [3.922, 8.47, 12.087], [7.286, 8.563, 8.293], [1.901, 3.538, 7.943], [0.574, 0.545, 12.342], [8.318, 0.332, 10.76], [2.076, 4.348, 9.322], [9.584, 10.433, 9.852], [2.754, 9.526, 10.042], [4.008, 9.13, 7.782], [3.665, 4.682, 9.456], [6.119, 5.39, 8.135], [0.86, 5.498, 9.203], [3.73, 0.65, 11.818], [7.299, 0.896, 13.194], [3.455, 10.267, 8.778], [8.666, 3.52, 12.98], [2.993, 9.713, 11.642], [6.698, 5.622, 6.583], [3.082, 10.198, 5.62], [0.321, 0.474, 10.718], [2.336, 0.606, 7.954], [7.428, 10.325, 12.017], [7.866, 4.524, 6.236], [1.18, 2.004, 12.664], [9.377, 0.523, 6.789], [7.292, 7.122, 6.227], [1.704, 3.716, 6.34], [3.676, 7.601, 5.487], [1.979, 0.696, 6.359], [1.652, 9.826, 12.546], [6.103, 7.034, 12.513], [3.804, 6.419, 7.667], [4.608, 0.813, 9.301], [3.557, 5.133, 13.74], [5.992, 10.164, 11.276], [8.884, 2.026, 6.336], [8.414, 7.812, 9.204], [9.402, 3.874, 8.246], [4.685, 5.792, 8.858], [0.396, 0.261, 6.211], [1.779, 3.502, 10.657], [2.972, 3.734, 13.139], [2.661, 4.949, 5.777], [9.754, 5.168, 9.151], [0.123, 4.007, 5.978], [0.493, 4.637, 12.628], [5.379, 4.436, 15.961], [3.743, 5.97, 12.37], [7.709, 7.292, 10.545], [7.172, 8.71, 6.66], [9.402, 4.789, 12.311], [5.612, 2.391, 11.272], [8.358, 9.813, 6.29], [4.127, 9.036, 6.166], [3.829, 6.07, 6.084], [2.122, 2.226, 5.783], [4.669, 7.095, 11.703], [5.05, 0.967, 10.883], [5.762, 9.239, 5.994], [9.623, 8.82, 9.585], [9.105, 3.991, 17.811], [7.608, 2.716, 17.421], [5.57, 10.021, 17.823], [3.832, 9.449, 21.978], [0.33, 5.568, 23.458], [2.079, 1.612, 23.082], [3.939, 8.762, 18.073], [7.327, 4.205, 21.988], [5.688, 5.591, 19.257], [2.08, 6.865, 23.086], [9.07, 5.615, 21.507], [7.332, 8.013, 23.513], [9.068, 0.364, 21.495], [0.33, 8.01, 23.509], [3.756, 1.846, 19.51], [0.329, 4.202, 21.984], [7.225, 9.676, 19.85], [2.21, 9.828, 17.911], [8.875, 1.097, 17.389], [5.582, 8.334, 21.698], [2.5, 5.691, 14.8], [2.079, 5.614, 21.503], [7.593, 6.528, 18.604], [0.549, 8.516, 17.964], [7.327, 2.76, 23.511], [7.329, 9.451, 21.979], [9.076, 3.088, 21.695], [9.082, 5.283, 19.302], [9.079, 8.335, 21.694], [0.328, 9.45, 21.98], [7.324, 0.318, 23.453], [0.363, 4.331, 19.92], [7.159, 8.424, 18.133], [0.456, 9.586, 19.871], [9.075, 1.614, 23.081], [5.578, 3.088, 21.697], [2.112, 0.652, 19.41], [5.581, 5.617, 21.505], [4.364, 3.159, 15.893], [3.746, 7.815, 16.26], [0.329, 1.309, 16.816], [7.521, 1.666, 19.392], [3.831, 0.315, 23.452], [2.081, 3.085, 21.692], [0.33, 2.758, 23.504], [9.065, 0.308, 19.336], [5.577, 0.365, 21.493], [3.83, 8.009, 23.509], [7.231, 4.413, 19.873], [2.08, 8.335, 21.694], [0.853, 7.177, 16.398], [5.581, 6.864, 23.091], [7.255, 8.388, 16.158], [3.671, 3.204, 17.872], [5.577, 1.611, 23.082], [3.851, 9.783, 19.89], [3.813, 4.637, 19.713], [0.321, 0.317, 23.451], [5.64, 0.847, 19.412], [7.531, 1.999, 15.414], [1.821, 5.622, 19.407], [9.082, 9.032, 18.226], [5.324, 7.52, 18.906], [0.277, 1.427, 18.968], [7.326, 5.568, 23.469], [9.078, 6.865, 23.09], [3.826, 2.757, 23.511], [3.83, 4.201, 21.985], [2.077, 0.362, 21.499], [2.17, 4.81, 17.558], [3.829, 5.567, 23.46], [6.928, 4.292, 16.227], [2.473, 6.489, 16.473], [5.639, 2.502, 18.065], [2.2, 1.944, 17.427], [10.196, 2.397, 15.232], [7.394, 3.254, 10.563], [0.211, 4.463, 16.184], [0.282, 9.922, 16.371], [5.655, 7.542, 14.965], [5.029, 5.162, 14.498], [0.046, 6.697, 18.989], [5.358, 2.277, 13.724], [6.772, 10.438, 15.548], [9.201, 9.105, 15.038], [8.769, 1.98, 14.089], [2.484, 7.311, 18.493]]}, "structure_after_r2SCAN": {"cell_angstrom": [10.5, 10.5, 29.0], "elements": "O O Si O O O O Si O O O Si O O O Si O Si Si O O O O O O O Si O Si Si O O O Si O O Si O Si O Si O O O O Si O O Si O Si O O O O Si O O Si O O Si Si O O Si Si O Si Si O O O Hf O Hf O Hf Hf Hf Hf Hf O O O O O Hf O O O O O O O Hf O Hf O Hf O Hf O O Hf O Hf O Hf O O O Hf O O O O Hf O O O O O Hf O Hf Hf O O O Hf O Hf O O O O Hf O Hf O O O O Ti O O O Ag Ag O Ag O O Ag Ag Ag Ti O", "tags": "011101100111100111110100110110010101000001100110000011000111101100001101111222121222221211121211222122211122121111222122121211211211111122222121111111111111111", "positions_angstrom": [[8.967, 6.445, 8.53], [9.731, 0.42, 13.228], [1.586, 3.449, 12.236], [4.914, 6.843, 10.079], [9.405, 0.626, 8.416], [8.686, 6.216, 12.729], [9.179, 4.744, 10.627], [9.169, 3.607, 6.661], [5.308, 5.463, 5.702], [4.735, 5.196, 17.211], [7.905, 8.832, 12.617], [7.625, 7.308, 12.13], [3.898, 8.455, 12.089], [7.286, 8.563, 8.293], [1.901, 3.538, 7.943], [0.54, 0.526, 12.316], [8.288, 0.253, 10.725], [2.07, 4.346, 9.323], [9.575, 10.412, 9.838], [2.754, 9.519, 10.035], [4.008, 9.13, 7.782], [3.657, 4.69, 9.458], [6.119, 5.39, 8.135], [0.86, 5.498, 9.203], [3.715, 0.631, 11.821], [7.237, 0.881, 13.132], [3.455, 10.267, 8.778], [8.585, 3.518, 12.888], [2.972, 9.699, 11.64], [6.698, 5.622, 6.583], [3.082, 10.198, 5.62], [0.306, 0.477, 10.69], [2.336, 0.606, 7.954], [7.388, 10.284, 11.986], [7.866, 4.524, 6.236], [1.152, 1.977, 12.643], [9.377, 0.523, 6.789], [7.292, 7.122, 6.227], [1.704, 3.716, 6.34], [3.676, 7.601, 5.487], [1.979, 0.696, 6.359], [1.619, 9.81, 12.523], [6.068, 6.985, 12.464], [3.804, 6.419, 7.667], [4.608, 0.813, 9.301], [3.495, 5.13, 13.631], [5.957, 10.131, 11.24], [8.884, 2.026, 6.336], [8.414, 7.812, 9.204], [9.402, 3.874, 8.246], [4.685, 5.792, 8.858], [0.396, 0.261, 6.211], [1.747, 3.465, 10.625], [2.95, 3.704, 13.067], [2.661, 4.949, 5.777], [9.754, 5.168, 9.151], [0.123, 4.007, 5.978], [0.454, 4.604, 12.594], [5.307, 4.463, 15.833], [3.682, 5.943, 12.245], [7.703, 7.298, 10.536], [7.172, 8.71, 6.66], [9.367, 4.782, 12.281], [5.58, 2.377, 11.288], [8.358, 9.813, 6.29], [4.127, 9.036, 6.166], [3.829, 6.07, 6.084], [2.122, 2.226, 5.783], [4.638, 7.086, 11.662], [5.032, 0.955, 10.886], [5.762, 9.239, 5.994], [9.643, 8.802, 9.558], [9.045, 4.017, 17.653], [7.526, 2.759, 17.31], [5.469, 10.037, 17.643], [3.735, 9.475, 21.803], [0.234, 5.594, 23.283], [1.982, 1.639, 22.906], [3.839, 8.786, 17.914], [7.23, 4.231, 21.813], [5.603, 5.621, 19.109], [1.983, 6.891, 22.911], [8.973, 5.641, 21.331], [7.235, 8.039, 23.338], [8.971, 0.39, 21.32], [0.233, 8.037, 23.334], [3.664, 1.87, 19.354], [0.233, 4.228, 21.808], [7.119, 9.693, 19.677], [2.13, 9.862, 17.744], [8.794, 1.14, 17.246], [5.486, 8.361, 21.522], [2.404, 5.699, 14.645], [1.982, 5.64, 21.328], [7.487, 6.548, 18.468], [0.453, 8.546, 17.807], [7.23, 2.786, 23.335], [7.232, 9.477, 21.803], [8.979, 3.115, 21.519], [8.997, 5.312, 19.14], [8.982, 8.361, 21.519], [0.232, 9.476, 21.804], [7.227, 0.344, 23.277], [0.273, 4.368, 19.748], [7.061, 8.43, 17.974], [0.365, 9.606, 19.694], [8.978, 1.64, 22.905], [5.481, 3.114, 21.522], [2.02, 0.678, 19.245], [5.484, 5.643, 21.329], [4.289, 3.185, 15.747], [3.628, 7.846, 16.101], [0.244, 1.358, 16.68], [7.421, 1.678, 19.239], [3.734, 0.341, 23.276], [1.984, 3.111, 21.516], [0.233, 2.784, 23.328], [8.969, 0.325, 19.166], [5.48, 0.391, 21.318], [3.733, 8.036, 23.333], [7.145, 4.414, 19.686], [1.983, 8.361, 21.519], [0.74, 7.213, 16.223], [5.484, 6.89, 22.916], [7.163, 8.376, 16.007], [3.586, 3.232, 17.736], [5.481, 1.637, 22.906], [3.762, 9.807, 19.72], [3.712, 4.654, 19.548], [0.225, 0.344, 23.276], [5.541, 0.858, 19.242], [7.448, 2.036, 15.306], [1.726, 5.65, 19.231], [8.981, 9.047, 18.064], [5.216, 7.533, 18.743], [0.181, 1.452, 18.834], [7.23, 5.594, 23.293], [8.982, 6.891, 22.915], [3.73, 2.783, 23.335], [3.733, 4.228, 21.81], [1.98, 0.388, 21.323], [2.08, 4.853, 17.389], [3.733, 5.593, 23.285], [6.854, 4.326, 16.103], [2.36, 6.526, 16.305], [5.544, 2.52, 17.913], [2.099, 1.997, 17.289], [10.119, 2.432, 15.095], [7.323, 3.298, 10.589], [0.066, 4.58, 15.983], [0.201, 9.979, 16.241], [5.505, 7.604, 14.84], [4.959, 5.193, 14.381], [-0.054, 6.723, 18.814], [5.225, 2.171, 13.772], [6.728, 10.464, 15.471], [9.145, 9.077, 14.95], [8.689, 1.975, 14.002], [2.369, 7.352, 18.331]]}, "run_times": ["melt and quench of 2 cells with the learned potential PET-MAD, 64 runs (159 atoms): 2,038 to 5,096 s each on 4 vCPUs (AMD EPYC, Intel Xeon).", "r²SCAN relaxation, 122 runs (159 atoms): 91 to 1,051 s each on 16 vCPUs (AMD EPYC, Intel Xeon).", "HSE06 single point, 4 runs (159 atoms): 439 to 852 s each on 16 vCPUs (AMD EPYC, Intel Xeon)."]}